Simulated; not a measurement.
{"formula": "HgCd3Se4", "space_group": "P-43m", "property": "point defect", "of": {"defect": "Cd vacancy"}, "method": {"name": "HSE06 supercell at one k-point, with the atoms held where r²SCAN+rVV10 left them after a search in PBEsol, and corrected for its size", "program": "VASP 6.6.1, with our DFT code for the band gap and the permittivities, and pydefect 0.10.1 for the correction"}, "notes": ["Charges from +4 to −2 were calculated, in a supercell of 48 atoms whose images lie 10.6 Å apart. There, at one mean-value k-point, away from Γ, VASP relaxed 33 defect structures with PBEsol, and then, with r²SCAN+rVV10, the best at each charge that the defect held. A relaxation stops, often at its first step in the second functional, once it is predicted to gain under 4 meV more in the first or 8 meV in the second, and that gain is counted. One that runs out of steps may have up to 50 meV left. The size correction (after Kumagai and Oba) uses a static permittivity of 13.1.", "Only the nearest neighbours are listed, so longer bonds may be left out.", "The remaining notes are on the crystal's structure and ground state.", "Without spin–orbit coupling, a narrow gap in r²SCAN+rVV10 of a compound of Sb, Te, Hg or Tl can be too wide as well as too narrow.", "With spin–orbit coupling a gap in r²SCAN+rVV10 is usually too narrow, so it needn't be nearer the real one than the gap without."], "caution": "Some of these results are doubtful; see the notes after them.", "structure": {"cell": {"a": 6.112}, "sites": [["Hg", "1a", 0, 0, 0], ["Cd", "3c", 0, 0.5, 0.5], ["Se", "4e", 0.2516, 0.2516, 0.2516]], "relaxed_in": "r²SCAN+rVV10", "starting_structure": "a calculated one from the Alexandria database"}, "values": {"host_band_gap_eV": 1.07, "stable_charges": [4, 2, 0, -2], "transition_levels": [{"charges": "+4/+2", "above_valence_band_eV": 0.0, "below_conduction_band_eV": 1.06}, {"charges": "+2/0", "above_valence_band_eV": 0.37, "below_conduction_band_eV": 0.7}, {"charges": "0/-2", "above_valence_band_eV": 0.73, "below_conduction_band_eV": 0.34}]}, "ground_state": {"method": "r²SCAN+rVV10", "program": "our DFT code", "energy_above_hull_meV_per_atom": 9, "magnetic_order": "none"}, "notes_on_the_results": {"notes": ["VASP then ran HSE06 on eight of the defect's structures and on the perfect cell, with the atoms held. Those are the states that were stable in r²SCAN or might become so, and the hybrid hasn't tested any other charge. The valence-band top is the perfect cell's highest level, moved by r²SCAN's step from its k-point to the true top, and the gap of 1.1 eV is HSE06's by our DFT code. These values leave out spin–orbit coupling, which narrows the ground state's gap by 0.11 eV.", "As the Fermi level rises through the gap, the defect's charge goes from +4 to +2, then 0, then −2. (+4/+2) lies 0.00 eV above the valence-band top and 1.06 eV below the conduction-band bottom. It takes more than one electron at once (negative U), and there the charge +3 lies 0.18 eV higher. (+2/0) lies 0.37 eV above the valence-band top and 0.70 eV below the conduction-band bottom. It takes more than one electron at once (negative U), and there the charge +1 lies 0.48 eV higher. (0/−2) lies 0.73 eV above the valence-band top and 0.34 eV below the conduction-band bottom. It takes more than one electron at once (negative U), and there the charge −1 lies 0.34 eV higher.", "Counting from the valence-band top, the study from r²SCAN+rVV10's energies, in the same gap, has (+2/0) at 0.20 eV; (0/−2) at 0.54 eV.", "At a charge of −2, its 4 nearest Se (at first 2.64 Å away) move about 0.3 Å inwards. At a charge of 0, one Se atom nearby moves 1.0 Å towards the site, and then has 1 Se at 2.41 Å and 2 Cd at 2.71 Å, while one other Se atom moves 0.9 Å towards the site. At a charge of +2, one Se atom nearby moves 2.3 Å, into the empty site, and then has 2 Se at 2.39 Å. At a charge of +4, one Se atom nearby moves 2.3 Å, into the empty site, and then has 2 Se at 2.27 to 2.41 Å, while one other Se atom moves 2.0 Å towards the site, and 4 atoms have between them formed 3 Se–Se bonds of 2.27 to 2.41 Å.", "At a charge of 0 or above, the vacancy's holes can bond the anions around it in many ways. So further starting structures brought those anions together, or moved one towards the empty site. The most promising new structures, if any, were also relaxed in r²SCAN+rVV10, and count where it finds them clearly lower. A still lower one isn't ruled out. That near the valence-band top, and at so high a charge, (+4/+2) may not lie in the gap at all, given the error of the correction for the cell's size."], "on_the_method": {"known_error": "This sort of defect wasn't checked systematically, but donors' levels deeper than 0.1 eV were 0.3 eV from measured ones on average, and anion vacancies' 0.5 eV."}}, "run_times": {"this_property": ["Our DFT code, r²SCAN single point, 2 runs (8 atoms): 7 s (54 k-points) and 10 s (256 k-points) on 4 vCPUs (AMD EPYC).", "Our DFT code, r²SCAN single point with band energies, 2 runs (8 atoms, 5×5×5 k-mesh): 6 s (bands at 2 k-points) and 14 s (bands at 36 k-points) on 4 vCPUs (AMD EPYC).", "Our DFT code, HSE06 single point (8 atoms, 5×5×5 k-mesh): 26 s on 16 vCPUs (AMD EPYC).", "Our DFT code, r²SCAN single point with band energies (8 atoms, 5×5×5 k-mesh, bands at 4 k-points): 6 s on 4 vCPUs (Intel Xeon 6975P-C).", "Our DFT code, r²SCAN DFPT Γ-point phonons, permittivity and Born charges with their ground state (8 atoms, 256 k-points, further k-points of its own for the field's response): 2.3 min on 4 vCPUs (AMD EPYC 9R45).", "pydefect, finite-size charge corrections, 50 runs: 2 to 4 s each on 4 vCPUs, summing to 2.4 min.", "Its runs, timed or not, include those on the perfect crystal, and the semilocal search for the defect's structures."]}}